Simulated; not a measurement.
{"formula": "Mg0.75Zn0.25SiP2", "space_group": "I-42d", "property": "random alloy", "of": {"alloy": "Mg1-xZnxSiP2", "x": 0.25}, "method": {"name": "r²SCAN on a special quasirandom cell of 128 atoms, at 0 K and without the entropy of mixing; the gap is HSE06's without spin–orbit coupling, self-consistent on one k-point, plus what a dense mesh adds in the end members, and with degenerate band edges averaged", "program": "The DFT code, and icet 4.0 for the arrangement", "known_error": "In our tests on 14 alloys of tetrahedral semiconductors, the gap (with spin–orbit coupling, where that was calculated) was on average 0.2 eV narrower than the measured one (mostly at low temperature); outside the nitrides the bowing was on average 0.1 eV off, and usually too small; and six alloys' interaction parameters lay on average 0.03 eV from those fitted to phase diagrams, usually above."}, "notes": ["A point with no name holds a band edge of an end member, and in the alloy may lie on a valley's slope.", "The distances are means over each shared site's 4 nearest atoms.", "The formation energy is relative to hcp Mg, hcp Zn, diamond Si and black P (measured enthalpies usually start from red P or else from white P, which lies higher).", "Coordinates of k are in the reciprocal axes of the conventional cell."], "structure": {"cell": {"a": 5.618, "c": 10.334}, "sites": [[{"Mg": 0.75, "Zn": 0.25}, "4a", 0, 0, 0], ["Si", "4b", 0, 0, 0.5], ["P", "8d", 0.2863, 0.25, 0.125]], "relaxed_in": "r²SCAN", "starting_structure": "one between the relaxed MgSiP2 and ZnSiP2, both begun in the structure of MgSiP2, which is a calculated one from the Open Quantum Materials Database"}, "values": {"band_gap_eV": 2.01, "band_gap_with_spin_orbit_eV": 2.01, "gap_type": "direct", "valence_top_at": "Γ", "conduction_bottom_at": "Γ", "gaps_to_the_conduction_edge_at_other_points_eV": {"near k = (0.1, 0, 1)": 2.37}, "bowing_at_this_x_eV": -0.08, "end_members_gaps_in_this_structure_eV": {"MgSiP2": 2.0, "ZnSiP2": 1.98}, "mixing_energy_meV_per_atom": 9.7, "interaction_parameter_eV_per_shared_site": 0.207, "formation_energy_eV_per_atom": -0.486, "density_g_per_cm3": 2.54, "volume_Å3_per_atom": 20.38, "volume_above_vegards_law_percent": 0.1, "mean_nearest_neighbour_distances_Å": {"Mg–P": 2.52, "Zn–P": 2.41}}, "ground_state": {"method": "r²SCAN", "program": "dft", "energy_above_hull_meV_per_atom": 10}, "notes_on_the_results": {"notes": ["The structure is the supercell's average, in MgSiP2's symmetry, and the atoms lie up to 0.16 Å from its sites. A learned potential took the relaxation's first steps, and DFT finished it."]}, "run_times": {"this_property": ["r²SCAN single point, 2 runs (8 atoms): 9 s (245 k-points) and 12 s (75 k-points, spin-polarised) on 4 vCPUs (Intel Xeon).", "r²SCAN relaxation (8 atoms, 75 k-points, 5 steps): 9 s on 4 vCPUs (Intel Xeon 6975P-C).", "r²SCAN single point with band energies, 2 runs (8 atoms, 75 k-points): 7 s (bands at 3 k-points) and 12 s (bands at 59 k-points) on 4 vCPUs (Intel Xeon).", "The learned potential PET-MAD, first guess at the structure, which DFT may not use (8 atoms): 14 s on 4 vCPUs (AMD EPYC).", "r²SCAN single point, 5 runs (8 atoms): from 6 s (75 k-points, spin-polarised) to 10 s (128 k-points) on 4 vCPUs (AMD EPYC), summing to 40 s.", "r²SCAN relaxation, 3 runs (8 atoms): from 6 s (36 k-points, 2 steps) to 10 s (36 k-points, 5 steps) on 4 vCPUs (AMD EPYC), summing to 25 s.", "r²SCAN relaxation (128 atoms, 2×2×2 k-mesh, 5 steps): 96 s on 16 vCPUs (AMD EPYC).", "r²SCAN single point with band energies, 4 runs (8 atoms): from 5 s (75 k-points, bands at 11 k-points) to 9 s (75 k-points, bands at 61 k-points) on 4 vCPUs (AMD EPYC), summing to 27 s.", "r²SCAN single point with band energies (128 atoms, 1 k-point, bands at 9 k-points): 2.0 min on 16 vCPUs (AMD EPYC).", "The learned potential PET-MAD, relaxations of the shaken end members, with the choice of their supercell (128 atoms): 1.8 min on 4 vCPUs (AMD EPYC).", "HSE06 single point with band energies, 4 runs (8 atoms, bands at 5 k-points): from 11 s (75 k-points) to 13 s (16 k-points) on 16 vCPUs (AMD EPYC), summing to 49 s.", "icet and the learned potential PET-MAD, search for a special quasirandom structure, and its relaxation to start DFT from (128 atoms): 80 s on 4 vCPUs (AMD EPYC).", "r²SCAN+SOC single point with band energies, 2 runs (8 atoms, 16 k-points, bands at 5 k-points): 10 to 12 s each on 4 vCPUs (AMD EPYC).", "HSE06 single point with unfolded bands (128 atoms, 1 k-point, bands at 3 k-points): 17 min on 32 vCPUs (AMD EPYC).", "Together these used 11 vCPU-hours.", "Its runs, timed or not, include those on its pure end members."]}}